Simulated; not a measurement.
{"formula": "Sc2Ir5P2", "space_group": "P4/mmm", "property": "orbital make-up of the electronic states", "method": {"name": "r²SCAN, with Löwdin's projections of the states", "program": "our DFT code", "known_error": "In our tests on 61 crystals, our DFT code and VASP agreed within 0.05 eV on a centre and 1 point on a share nine times in ten, but another choice of orbitals often changes a share by 10 to 60% of itself, and typically moves a centre by 0.1 eV, or by 0.3 for an early metal's d and 0.7 for a metal's p."}, "notes": ["Our DFT code projects the states on free atoms' orbitals, made orthogonal by Löwdin's method, and our own script averages over energy, so counts and shares are approximate.", "A shell's centre is the mean energy of the middle 80% of its filled states, over all its element's atoms, and its marks are the means around their 10% and 90% points. Its count includes its share of the bonds, so a formally empty shell has one too.", "Energies are from the Fermi level, and states are counted down to −12 eV, or −17 for Sc 3d and P 3p. A shell may have gaps between its marks, so its centre is a mean and needn't be a level. Weight in a distant band can pull a mark far out, and the centre too.", "Densities of states are of both spins, and are converged to about 5%, except beside narrow peaks and in dips. Those at the Fermi level are averaged over about 0.1 eV, so beside a steep edge they take in its tail.", "The rest of the states lies in shells that aren't named, such as most elements' outer s, or in no orbital, as between the atoms. Most metals' empty p shells aren't projected on, so their neighbours' counts and shares take in part of that weight.", "The d shell of Sc is wide enough to take in part of the neighbours' states, so its weight in the filled states and at the Fermi level can be too high.", "These states are calculated without spin–orbit coupling, which would split Ir 5d."], "values": {"filled_shells": {"Sc 3d": {"electrons_per_atom": 1.8, "centre_eV": -2.87, "lower_mark_eV": -6.2, "upper_mark_eV": -0.7}, "Ir 5d": {"electrons_per_atom": 8.0, "centre_eV": -3.24, "lower_mark_eV": -6.0, "upper_mark_eV": -1.1}, "P 3p": {"electrons_per_atom": 3.5, "centre_eV": -6.15, "lower_mark_eV": -9.0, "upper_mark_eV": -1.9}}, "states_at_the_fermi_level_per_eV_per_atom": 0.33, "mean_states_per_eV_per_atom_in_ranges_from_the_fermi_level": {"−1.5 to 0 eV": 0.72, "−0.3 to 0 eV": 0.37, "0 to 0.3 eV": 0.28, "0 to 1.5 eV": 0.36}, "shares_at_the_fermi_level_percent": {"Ir 5d": 65, "Sc 3d": 11, "P 3p": 8, "the rest": 16}, "states_at_the_fermi_level_per_eV_per_atom_of_its_element": {"Sc 3d": 0.16, "Ir 5d": 0.38, "P 3p": 0.11}}, "structure": {"cell": {"a": 4.006, "c": 8.431}, "sites": [["Sc", "1a", 0, 0, 0], ["Sc", "1b", 0, 0, 0.5], ["Ir", "1c", 0.5, 0.5, 0], ["Ir", "4i", 0, 0.5, 0.2374], ["P", "2h", 0.5, 0.5, 0.3689]], "relaxed_in": "r²SCAN", "starting_structure": "a calculated one from the Alexandria database"}, "ground_state": {"method": "r²SCAN", "program": "our DFT code", "energy_above_hull_meV_per_atom": 0, "magnetic_order": "none"}, "notes_on_the_results": {"notes": ["Within 1.5 eV of the Fermi level the density of states, per eV and atom and averaged over about 0.1 eV, is highest (1.27) at −1.00 eV. Within 1.5 eV of the Fermi level it is lowest (0.26) at +0.25 eV."]}, "run_times": {"this_property": ["Our DFT code, r²SCAN single point with density of states (9 atoms, 405 k-points, 2,048-point k-mesh for the density of states): 12 s on 16 vCPUs (AMD EPYC)."]}}